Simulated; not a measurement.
{"material": "amorphous SiO₂/largely crystalline HfO₂ with an oxide layer of 75% Sn and 25% Na", "family": "dipole layers between amorphous silica and largely crystalline hafnia", "design": {"dopant": "Na", "codopant": "Sn", "share": 75}, "added_cations_1e14_per_cm2": {"Na": 1.81, "Sn": 5.44}, "method": "Learned potentials made this structure. NEP89 quenched the two films, and PET-MAD relaxed them, and then, with every mass set to 25 u, melted the middle of the stack at 5000 K, held it at 3200 K for 4.5 ps, cooled it to 1400 K in 9 ps and then to 100 K, and relaxed it. r²SCAN at 500 eV (PAW, Γ point, dipole correction) then relaxed it for up to 12 steps, towards 0.12 eV/Å. Atoms tagged 0 stayed where the potentials put them, and those tagged 2 moved as one body. The undoped stacks' and crystalline oxides' values were calculated beforehand in the DFT code, with the same PAW files. A threshold shift is the vacuum step of a blank, which is the same stack with a layer of HfO₂, less this stack's.", "check_against_measurements": "This method missed its check: for six elements, differences between mean shifts were 0.32 V off, where 0.25 was allowed and predicting no change gives 0.44. That supports a large change's direction, and not its size. The other quantities are unchecked. No measured shift was compared for Na. No measured shift was compared for Sn.", "limits": "There is no silicon channel, gate metal or fixed charge, and the layer was put at the interface by hand. The potentials have no explicit long-range electrostatics. PET-MAD's energies favour large dipoles more than r²SCAN's do, so it probably exaggerates differences between layers. The slab's free faces can set its gap. The melt's height is fixed by an assumed volume for each oxide, which the added thickness mostly repeats.", "note": "This is one small glass. Its step scatters from glass to glass by 0.6 to 1.2 V, depending on the layer, so only the mean of many is a prediction. A state's shares are as the DFT code divides it among the atoms, and another division would give other shares.", "zero_of_the_shifts": "The blank only adds HfO₂ to HfO₂, which should shift nothing, yet its vacuum step lies 0.26 ± 0.05 V from that of the stack with no layer, for an unknown cause. So the zero of these shifts is unsure by about that much, and those from the blank were mostly more negative than the measured ones.", "threshold_shift_of_all_cells_V": {"mean": -0.454, "standard_error": 0.077, "cells": 123, "mean_from_the_stack_with_no_layer": -0.196}, "r2SCAN": {"vacuum_step_hafnia_less_silica_eV": -2.614, "slab_gap_eV": 1.792, "highest_filled_state_shares": {"O": 0.95, "Si": 0.05, "Hf": 0.0, "Sn": 0.0, "Na": 0.0}, "lowest_empty_state_shares": {"O": 0.57, "Si": 0.0, "Hf": 0.07, "Sn": 0.34, "Na": 0.01}, "threshold_shift_V": 1.054, "largest_force_left_eV_per_angstrom": 0.112, "dopants": {"Na": {"effective_coordination_number": 3.04, "oxygen_bond_angstrom": 2.385, "share_of_its_oxygens_on_Si": 0.5, "share_of_its_oxygens_on_Hf": 0.5}, "Sn": {"effective_coordination_number": 5.32, "oxygen_bond_angstrom": 2.063, "share_of_its_oxygens_on_Si": 0.31, "share_of_its_oxygens_on_Hf": 0.73}}, "Si_O_Si_bridges": 43, "oxygens_on_one_Si": 11, "O_O_bonds": 0}, "structure_from_the_learned_potentials": {"cell_angstrom": [10.5, 10.5, 29.0], "elements": "O O Si O O O O Si Si O O Si O O O Si O O Si Si Si O O Si O O O Si O O Si Si O O O O O Si Si O O O Si Si O O Si O O Si O O O O O O O O O Si O Si Si O O O O Si Si O O Si O Hf O Hf O Hf Hf O O Hf Hf O O O O Hf O O O O O O O Hf O Hf O Hf O Hf O O Hf O O Hf O O O Hf O Hf O O O O O Hf O O O Hf O O O O Hf Hf O Hf Hf Hf O O O Hf O O O O O Hf O O O O Sn Na O Sn Sn Na O O O O O O Sn O Sn Sn O", "tags": "011101000101001110010010000011001100010010101110111010100001101011110111112211121121222211222112111112122111222222221111121112121221121222211222111111111111111111111", "positions_angstrom": [[2.293, 9.936, 7.161], [10.475, 2.692, 16.242], [6.876, 0.823, 11.63], [1.527, 1.391, 14.45], [10.026, 10.475, 7.366], [6.0, 7.548, 14.058], [7.614, 9.796, 6.057], [3.198, 8.731, 6.566], [0.568, 2.601, 8.634], [0.02, 2.709, 12.341], [9.346, 1.275, 5.269], [2.95, 1.627, 13.595], [1.461, 1.271, 8.642], [9.196, 4.045, 5.401], [5.839, 2.017, 11.338], [6.405, 6.136, 9.881], [6.74, 10.08, 10.627], [6.15, 9.936, 8.213], [1.002, 10.329, 8.06], [5.539, 2.912, 10.0], [3.392, 6.002, 7.443], [3.493, 7.612, 7.719], [2.928, 4.77, 20.142], [0.441, 7.893, 5.766], [5.853, 1.203, 6.251], [0.282, 7.858, 7.408], [1.754, 5.787, 7.509], [6.083, 5.442, 6.708], [8.044, 6.265, 10.095], [4.174, 9.79, 9.851], [0.398, 6.431, 8.218], [9.341, 2.633, 6.19], [6.096, 4.427, 10.002], [3.91, 2.804, 9.985], [2.081, 8.043, 5.494], [0.166, 2.857, 7.092], [4.703, 9.292, 6.085], [3.016, 4.092, 9.688], [6.062, 10.117, 6.596], [10.09, 9.16, 5.185], [4.314, 8.455, 12.643], [6.029, 2.026, 8.712], [10.438, 5.847, 13.592], [9.2, 10.286, 5.961], [0.937, 9.38, 9.391], [1.506, 3.771, 9.226], [0.234, 9.292, 10.841], [9.614, 5.577, 7.622], [10.443, 0.288, 11.336], [2.868, 4.763, 12.745], [9.883, 2.398, 9.731], [6.267, 6.156, 8.151], [9.738, 5.955, 12.121], [4.55, 5.86, 6.242], [1.415, 8.716, 11.828], [10.116, 6.56, 5.254], [7.469, 5.895, 5.935], [5.995, 3.833, 6.712], [8.076, 2.392, 7.17], [5.737, 9.306, 9.615], [2.9, 4.898, 11.111], [9.087, 5.544, 6.046], [9.807, 1.781, 11.23], [3.85, 4.76, 8.412], [9.44, 8.353, 10.98], [10.287, 7.164, 14.448], [5.832, 7.748, 9.81], [9.405, 6.715, 10.765], [6.465, 2.39, 7.194], [8.278, 1.572, 11.609], [0.232, 6.498, 9.794], [5.111, 6.888, 12.828], [6.643, 2.005, 19.926], [8.328, 0.917, 19.772], [4.708, 0.572, 21.806], [8.2, 1.834, 23.384], [3.056, 2.329, 16.612], [1.187, 6.226, 19.616], [3.002, 3.591, 18.421], [6.446, 2.985, 23.813], [6.425, 2.132, 16.557], [6.447, 8.81, 18.468], [9.946, 4.42, 22.282], [1.181, 4.87, 18.103], [4.707, 5.822, 21.8], [9.953, 0.543, 23.759], [1.196, 0.577, 21.801], [4.702, 7.081, 23.382], [8.621, 1.459, 14.515], [9.919, 7.28, 19.746], [9.955, 8.235, 23.811], [8.203, 8.55, 21.998], [4.704, 8.549, 21.993], [6.462, 9.93, 20.175], [8.479, 2.225, 18.011], [4.7, 1.834, 23.384], [9.884, 9.921, 20.075], [5.544, 9.52, 14.154], [4.941, 10.419, 18.179], [4.638, 6.199, 19.575], [4.441, 5.017, 18.02], [1.197, 1.835, 23.383], [4.685, 7.855, 18.073], [1.197, 3.301, 21.992], [1.199, 7.085, 23.378], [3.017, 10.009, 20.086], [8.229, 4.794, 17.938], [1.334, 1.079, 16.565], [6.456, 0.544, 23.756], [4.7, 3.296, 21.99], [2.949, 5.792, 23.744], [9.952, 9.672, 22.285], [8.195, 5.827, 21.801], [2.948, 4.415, 22.279], [8.197, 3.3, 21.994], [1.191, 5.825, 21.798], [4.8, 2.568, 18.425], [6.469, 7.252, 19.799], [8.024, 10.231, 18.105], [9.955, 8.877, 18.296], [1.204, 2.339, 18.259], [2.95, 8.232, 23.81], [2.986, 2.08, 19.959], [4.789, 1.047, 19.83], [9.979, 2.042, 20.024], [6.45, 5.792, 23.758], [6.472, 4.726, 19.961], [6.45, 8.234, 23.815], [2.926, 8.921, 18.336], [6.455, 9.667, 22.287], [8.208, 0.577, 21.803], [1.246, 1.025, 19.842], [8.207, 6.146, 19.58], [6.448, 4.419, 22.284], [6.639, 0.08, 13.059], [9.947, 2.986, 23.811], [2.95, 0.543, 23.752], [8.201, 7.082, 23.386], [2.949, 2.984, 23.81], [9.883, 4.745, 20.046], [1.172, 10.306, 18.263], [1.202, 8.552, 21.988], [9.946, 5.793, 23.754], [2.953, 9.668, 22.285], [3.157, 3.218, 13.287], [2.916, 7.301, 19.792], [2.99, 10.137, 16.54], [1.189, 7.809, 18.024], [3.144, 9.536, 11.432], [8.595, 6.383, 15.782], [5.891, 6.267, 11.606], [10.039, 3.572, 18.281], [8.132, 0.857, 16.331], [0.166, 9.262, 14.164], [6.339, 10.043, 15.918], [8.199, 7.698, 17.937], [9.608, 4.666, 14.4], [4.226, 0.857, 14.418], [1.448, 5.225, 13.355], [2.904, 0.788, 12.226], [4.636, 1.072, 16.488], [3.982, 5.818, 13.322], [10.086, 2.762, 14.271], [6.646, 3.401, 18.345], [9.978, 10.284, 16.417]]}, "structure_after_r2SCAN": {"cell_angstrom": [10.5, 10.5, 29.0], "elements": "O O Si O O O O Si Si O O Si O O O Si O O Si Si Si O O Si O O O Si O O Si Si O O O O O Si Si O O O Si Si O O Si O O Si O O O O O O O O O Si O Si Si O O O O Si Si O O Si O Hf O Hf O Hf Hf O O Hf Hf O O O O Hf O O O O O O O Hf O Hf O Hf O Hf O O Hf O O Hf O O O Hf O Hf O O O O O Hf O O O Hf O O O O Hf Hf O Hf Hf Hf O O O Hf O O O O O Hf O O O O Sn Na O Sn Sn Na O O O O O O Sn O Sn Sn O", "tags": "011101000101001110010010000011001100010010101110111010100001101011110111112211121121222211222112111112122111222222221111121112121221121222211222111111111111111111111", "positions_angstrom": [[2.293, 9.936, 7.161], [10.742, 2.798, 16.137], [6.934, 0.847, 11.608], [1.703, 1.459, 14.379], [10.026, 10.475, 7.366], [6.068, 7.56, 14.028], [7.614, 9.796, 6.057], [3.198, 8.731, 6.566], [0.568, 2.601, 8.634], [0.129, 2.733, 12.266], [9.346, 1.275, 5.269], [3.109, 1.676, 13.503], [1.461, 1.271, 8.642], [9.196, 4.045, 5.401], [5.866, 2.017, 11.337], [6.435, 6.137, 9.872], [6.816, 10.113, 10.596], [6.15, 9.936, 8.213], [1.002, 10.329, 8.06], [5.554, 2.918, 9.999], [3.392, 6.002, 7.443], [3.493, 7.612, 7.719], [3.184, 4.865, 20.023], [0.441, 7.893, 5.766], [5.853, 1.203, 6.251], [0.282, 7.858, 7.408], [1.754, 5.787, 7.509], [6.083, 5.442, 6.708], [8.072, 6.262, 10.111], [4.226, 9.79, 9.86], [0.398, 6.431, 8.218], [9.341, 2.633, 6.19], [6.122, 4.425, 10.005], [3.924, 2.832, 10.016], [2.081, 8.043, 5.494], [0.166, 2.857, 7.092], [4.703, 9.292, 6.085], [3.019, 4.104, 9.689], [6.062, 10.117, 6.596], [10.09, 9.16, 5.185], [4.367, 8.496, 12.639], [6.029, 2.026, 8.712], [10.486, 5.868, 13.59], [9.2, 10.286, 5.961], [0.96, 9.382, 9.395], [1.508, 3.763, 9.245], [0.255, 9.309, 10.841], [9.614, 5.577, 7.622], [10.451, 0.299, 11.339], [2.915, 4.806, 12.718], [9.869, 2.39, 9.706], [6.267, 6.156, 8.151], [9.786, 5.993, 12.128], [4.55, 5.86, 6.242], [1.435, 8.748, 11.847], [10.116, 6.56, 5.254], [7.469, 5.895, 5.935], [5.995, 3.833, 6.712], [8.076, 2.392, 7.17], [5.789, 9.312, 9.623], [2.915, 4.961, 11.09], [9.087, 5.544, 6.046], [9.839, 1.799, 11.212], [3.85, 4.76, 8.412], [9.464, 8.368, 10.993], [10.354, 7.172, 14.47], [5.888, 7.76, 9.822], [9.432, 6.732, 10.765], [6.465, 2.39, 7.194], [8.316, 1.637, 11.638], [0.252, 6.509, 9.794], [5.146, 6.92, 12.814], [6.912, 2.107, 19.82], [8.59, 1.016, 19.662], [4.968, 0.674, 21.686], [8.46, 1.936, 23.265], [3.311, 2.386, 16.543], [1.445, 6.32, 19.489], [3.252, 3.695, 18.292], [6.706, 3.087, 23.694], [6.654, 2.198, 16.449], [6.692, 8.905, 18.357], [10.206, 4.522, 22.162], [1.438, 4.959, 17.978], [4.968, 5.924, 21.68], [10.213, 0.646, 23.639], [1.457, 0.68, 21.681], [4.962, 7.184, 23.262], [8.851, 1.479, 14.446], [10.176, 7.369, 19.64], [10.216, 8.337, 23.692], [8.464, 8.652, 21.878], [4.965, 8.651, 21.873], [6.71, 10.031, 20.063], [8.729, 2.326, 17.893], [4.961, 1.936, 23.265], [10.135, 10.011, 19.95], [5.636, 9.529, 14.13], [5.169, 10.533, 18.075], [4.891, 6.299, 19.451], [4.669, 5.136, 17.892], [1.458, 1.937, 23.264], [4.942, 7.952, 17.97], [1.457, 3.404, 21.872], [1.459, 7.187, 23.258], [3.277, 10.105, 19.981], [8.458, 4.891, 17.816], [1.566, 1.141, 16.456], [6.717, 0.646, 23.636], [4.96, 3.398, 21.87], [3.21, 5.894, 23.624], [10.213, 9.774, 22.165], [8.456, 5.93, 21.681], [3.209, 4.517, 22.16], [8.458, 3.403, 21.874], [1.452, 5.927, 21.678], [5.076, 2.712, 18.35], [6.726, 7.35, 19.689], [8.252, 10.331, 17.997], [10.218, 8.956, 18.179], [1.433, 2.428, 18.147], [3.21, 8.334, 23.69], [3.237, 2.174, 19.814], [5.046, 1.161, 19.72], [10.23, 2.133, 19.922], [6.711, 5.895, 23.638], [6.734, 4.823, 19.846], [6.71, 8.336, 23.695], [3.178, 9.01, 18.231], [6.716, 9.77, 22.168], [8.468, 0.679, 21.683], [1.5, 1.117, 19.725], [8.458, 6.253, 19.461], [6.709, 4.521, 22.164], [6.734, 0.071, 13.032], [10.208, 3.088, 23.692], [3.21, 0.645, 23.632], [8.462, 7.184, 23.266], [3.209, 3.086, 23.69], [10.138, 4.835, 19.903], [1.447, 10.381, 18.159], [1.462, 8.654, 21.868], [10.207, 5.896, 23.634], [3.213, 9.77, 22.165], [3.285, 3.268, 13.21], [3.169, 7.398, 19.676], [3.247, 10.193, 16.413], [1.441, 7.889, 17.92], [3.165, 9.53, 11.407], [8.587, 6.345, 15.716], [5.898, 6.264, 11.599], [10.294, 3.666, 18.133], [8.331, 0.908, 16.234], [0.142, 9.294, 14.073], [6.549, 10.077, 15.85], [8.449, 7.79, 17.838], [9.628, 4.676, 14.36], [4.402, 0.937, 14.315], [1.478, 5.179, 13.367], [3.002, 0.801, 12.166], [4.877, 1.144, 16.362], [3.987, 5.886, 13.321], [10.272, 2.827, 14.193], [6.913, 3.49, 18.237], [10.219, 10.356, 16.344]]}, "run_times": ["melt and quench of 2 cells with the learned potential PET-MAD, 64 runs (165 atoms): 2,116 to 9,102 s each on 4 vCPUs (AMD EPYC, Intel Xeon).", "r²SCAN relaxation, 128 runs (165 atoms): 138 to 1,027 s each on 16 vCPUs (AMD EPYC, Intel Xeon).", "HSE06 single point, 4 runs (165 atoms): 750 to 912 s each on 16 vCPUs (Intel Xeon)."]}